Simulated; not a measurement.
{"formula": "Sm2O3", "space_group": "Ia-3", "property": "phonon spectrum", "method": {"name": "harmonic phonons by finite displacements in r²SCAN", "program": "Our DFT code for the forces and phonopy 4.13 for the interpolation, with our own scripts for the force constants and sums", "known_error": "In our tests of r²SCAN on insulators without moments, the highest optical frequency at Γ, without any longitudinal shift, was typically 1.3% from the measured one (91 crystals) and the entropy at 298 K 1.2% (62), with nine in ten within about 6 and 4%, but one soft polar mode was 30% too low."}, "notes": ["The force constants are from frozen waves at 3 distinct wavevectors, on a superlattice that is at least 18 Å across.", "The LO–TO splitting is from Born charges and ε∞ found by perturbation theory in our DFT code with r²SCAN.", "The optical frequencies at Γ are without the shift of the longitudinal modes.", "The sums over the modes are given whether or not the crystal survives to each temperature, and leave out anharmonicity and thermal expansion.", "The sums also lack the part of the 4f electrons that are held in the core.", "An instability between the calculated wavevectors could be missed, as could a weak one to a uniform strain.", "The Debye temperature is that of a Debye spectrum with the same mean frequency, and can lie far from the usual one, which rests on the sound waves.", "The dispersion's lines are in the reciprocal axes of the conventional cell, and run from Γ up to the wave that doubles the primitive cell. A point with * is interpolated, which is least sure for the lowest branches, and can make a real mode imaginary. At ζ = 0 the longitudinal modes have their shift for that direction. Only the lowest and the highest modes are listed, and … stands for the rest.", "Our tests of these vibrations against measurement had no crystal with a partly filled 4f shell in the core.", "The remaining notes are on the crystal's structure and ground state.", "Sm is calculated as trivalent, with its 4f electrons held in the core, so their moment and levels are left out. Its PAW file is pslibrary's, regenerated with an added f projector that was set by agreement with VASP.", "Sm's empty 4f level may really lie below the conduction band, and narrow the gap.", "The gap in r²SCAN is usually too narrow, unless a real 4f level lies inside it."], "values": {"has_imaginary_modes": false, "highest_frequency_cm-1": 582, "optical_frequencies_at_gamma_cm-1": [79, 86, 86, 86, 95, 95, 96, 96, 96, 100, 100, 100, 115, 115, 115, 119, 125, 125, 125, 132, 132, 132, 138, 138, 138, 146, 146, 146, 148, 148, 174, 179, 179, 179, 183, 183, 183, 183, 183, 185, 185, 185, 223, 223, 223, 263, 263, 263, 283, 292, 292, 292, 297, 297, 297, 301, 301, 301, 307, 307, 307, 312, 312, 324, 324, 327, 327, 327, 335, 335, 335, 340, 340, 340, 348, 365, 365, 365, 370, 370, 370, 370, 374, 374, 374, 379, 379, 379, 395, 412, 412, 412, 419, 426, 426, 426, 441, 441, 441, 450, 450, 450, 483, 511, 511, 511, 534, 534, 534, 543, 551, 551, 560, 560, 566, 566, 566], "highest_longitudinal_frequency_at_gamma_cm-1": 582, "frequencies_at_zone_boundary_cm-1": {"N": [52, 52, 66, 66, 78, 78, 90, 90, 91, 91, 98, 98, 103, 103, 105, 105, 117, 117, 118, 118, 121, 121, 124, 124, 129, 129, 132, 132, 141, 141, 147, 147, 161, 161, 171, 171, 176, 176, 191, 191, 195, 195, 203, 203, 204, 204, 210, 210, 265, 265, 274, 274, 283, 283, 286, 286, 289, 289, 301, 301, 304, 304, 309, 309, 316, 316, 327, 327, 327, 327, 336, 336, 341, 341, 354, 354, 357, 357, 360, 360, 365, 365, 371, 371, 373, 373, 382, 382, 384, 384, 389, 389, 412, 412, 427, 427, 435, 435, 437, 437, 445, 445, 446, 446, 500, 500, 512, 512, 527, 527, 539, 539, 548, 548, 554, 554, 568, 568, 576, 576], "H": [74, 74, 74, 75, 75, 81, 81, 81, 84, 90, 94, 94, 94, 94, 94, 105, 105, 105, 105, 105, 128, 128, 128, 136, 140, 140, 140, 148, 148, 148, 152, 152, 152, 160, 173, 173, 173, 178, 178, 178, 192, 192, 196, 196, 205, 212, 212, 212, 254, 260, 260, 267, 267, 267, 282, 282, 282, 296, 296, 296, 301, 301, 314, 314, 314, 319, 319, 323, 323, 323, 345, 351, 351, 351, 352, 352, 355, 355, 355, 363, 373, 373, 373, 380, 380, 380, 381, 381, 381, 392, 392, 392, 394, 407, 429, 429, 433, 433, 433, 443, 443, 443, 450, 450, 499, 499, 499, 532, 536, 536, 536, 542, 542, 542, 555, 555, 555, 580, 580, 580]}, "dispersion_cm-1": {"(ζ, 0, 0)": {"ζ = 0": [0, 0, 0, 79, 86, 86, 86, 95, 95, 96, 96, 96, 100, 100, 100, 115, 115, 115, 119, 125, 125, 125, 133, 133, 133, 138, 138, 138, 146, 146, "…", 543, 551, 551, 560, 560, 566, 566, 566, 582], "ζ = 1/2*": [44, 45, 76, 80, 80, 84, 85, 85, 92, 92, 94, 95, 96, 100, 103, "…", 560, 561, 572, 576, 580], "ζ = 1": [74, 74, 74, 75, 75, 81, 81, 81, 84, 90, 94, 94, 94, 94, 94, 105, 105, 105, 105, 105, 128, 128, 128, 136, 140, 140, 140, 148, 148, 148, 152, 152, 152, 160, 173, 173, 173, "…", 532, 536, 536, 536, 542, 542, 542, 555, 555, 555, 580, 580, 580]}, "(ζ, ζ, 0)": {"ζ = 0": [0, 0, 0, 79, 86, 86, 86, 95, 95, 96, 96, 96, 100, 100, 100, 115, 115, 115, 119, 125, 125, 125, 133, 133, 133, 138, 138, 138, 146, 146, "…", 543, 551, 551, 560, 560, 566, 566, 566, 582], "ζ = 1/4*": [28, 32, 58, 72, 80, 82, 86, 91, 93, 94, 98, 100, 104, 105, 105, "…", 557, 566, 569, 571, 580], "ζ = 1/2": [52, 52, 66, 66, 78, 78, 90, 90, 91, 91, 98, 98, 103, 103, 105, 105, 117, 117, 118, 118, 121, 121, 124, 124, 129, 129, 132, 132, 141, 141, "…", 539, 539, 548, 548, 554, 554, 568, 568, 576, 576]}, "(ζ, ζ, ζ)": {"ζ = 0": [0, 0, 0, 79, 86, 86, 86, 95, 95, 96, 96, 96, 100, 100, 100, 115, 115, 115, 119, 125, 125, 125, 133, 133, 133, 138, 138, 138, 146, 146, "…", 543, 551, 551, 560, 560, 566, 566, 566, 582], "ζ = 1/2*": [62, 62, 62, 62, 65, 65, 65, 65, 102, 102, 102, 102, 112, 112, 112, 112, 116, 116, 116, 116, 126, 126, 126, 126, 138, 138, 138, 138, 145, 145, 145, 145, 149, 149, 149, 149, 189, 189, 189, 189, 198, 198, 198, 198, 208, 208, 208, 208, 277, 277, 277, 277, 280, 280, 280, 280, 302, 302, 302, 302, "…", 446, 446, 446, 446, 506, 506, 506, 506, 533, 533, 533, 533, 550, 550, 550, 550, 571, 571, 571, 571], "ζ = 1": [74, 74, 74, 75, 75, 81, 81, 81, 84, 90, 94, 94, 94, 94, 94, 105, 105, 105, 105, 105, 128, 128, 128, 136, 140, 140, 140, 148, 148, 148, 152, 152, 152, 160, 173, 173, 173, "…", 532, 536, 536, 536, 542, 542, 542, 555, 555, 555, 580, 580, 580]}}, "density_of_states": {"bin_width_cm-1": 40, "percent_of_modes": [0, 4, 12, 11, 8, 4, 4, 12, 10, 11, 6, 4, 3, 7, 3]}, "mean_frequency_cm-1": 291, "mean_frequency_by_element_cm-1": {"Sm": 147, "O": 387}, "debye_temperature_of_the_mean_frequency_K": 558, "widest_gap_cm-1": 33, "branch_groups": [{"branches": 48, "range_cm-1": [0, 223], "kinetic_energy_percent": {"Sm": 95}}, {"branches": 56, "range_cm-1": [254, 450], "kinetic_energy_percent": {"O": 97}}, {"branches": 16, "range_cm-1": [483, 582], "kinetic_energy_percent": {"O": 97}}], "zero_point_energy_meV_per_atom": 54.1, "vibrational_free_energy_meV_per_atom": {"50 K": 54, "100 K": 52, "200 K": 41, "298 K": 21, "600 K": -78, "1000 K": -266}, "vibrational_entropy_J_per_K_mol_atoms": {"50 K": 1.7, "100 K": 6.1, "200 K": 15.4, "298 K": 23.0, "600 K": 38.7, "1000 K": 51.1}, "isochoric_heat_capacity_J_per_K_mol_atoms": {"50 K": 3.8, "100 K": 9.5, "200 K": 17.2, "298 K": 20.7, "600 K": 23.7, "1000 K": 24.5}, "isochoric_specific_heat_at_298_K_J_per_g_K": 0.297, "mean_on_site_force_constant_N_per_m": {"Sm": 235, "O": 151}, "rms_displacement_along_one_axis_at_298_K_Å": {"Sm": 0.065, "O": 0.078}, "rms_displacement_along_one_axis_at_0_K_Å": {"Sm": 0.03, "O": 0.055}}, "measured": ["The measured highest Raman-active phonon that isn't an LO mode is 554 cm⁻¹, at room temperature, by Raman scattering, on a powder (Abrashev et al., Journal of Applied Physics, 2014).", "A measured frequency includes anharmonicity, which a harmonic one leaves out, and a mode that the measurement doesn't see can lie higher.", "Measured on Sm2O3 (phase not stated): Debye temperature 426 K.", "Measured: heat capacity 114 J/(mol K) (Mn2O3 type, 298 K).", "Measured: heat capacity 115.8 J/(mol K), or 23.16 J/(K·mol of atoms) (cubic C-type, 298.15 K).", "Measured: standard entropy 144.8 J/(mol K) (cubic, 298.15 K).", "Measured: standard entropy 144.8 J/(mol K) (cubic C-type, 298.15 K)."], "structure": {"cell": {"a": 10.933}, "sites": [["Sm", "8a", 0, 0, 0], ["Sm", "24d", 0.2814, 0, 0.25], ["O", "48e", 0.0998, 0.1408, 0.6289]], "relaxed_in": "r²SCAN", "starting_structure": "a calculated one from the Materials Project"}, "ground_state": {"method": "r²SCAN", "program": "our DFT code", "energy_above_hull_meV_per_atom": 0, "magnetic_order_without_4f_moments": "none"}, "notes_on_the_results": {"notes": ["The zone's boundary is listed only where a wave doubles the cell. The softest mode there has 89% of its kinetic energy on Sm and 11% on O, and moves the atoms mostly across the wavevector. Sm moves furthest."]}, "run_times": {"this_property": ["Our DFT code, r²SCAN single point (40 atoms, 32 k-points): 30 s on 4 vCPUs (AMD EPYC).", "Our DFT code, r²SCAN single point, 48 runs: from 25 s (40 atoms, 32 k-points) to 2.1 min (80 atoms, 16 k-points) on 16 vCPUs (AMD EPYC), summing to 53 min.", "Our DFT code, r²SCAN DFPT permittivity and Born charges with their ground state (40 atoms, 3×3×3 k-mesh): 1.9 min on 16 vCPUs (AMD EPYC).", "phonopy, phonon spectrum and thermal properties from given force constants (40 atoms): 6 s on 4 vCPUs (AMD EPYC).", "phonopy, phonon density of states from given force constants (40 atoms): 3 s on 4 vCPUs (AMD EPYC).", "phonopy, phonon dispersion from given force constants (40 atoms): 3 s on 4 vCPUs (AMD EPYC).", "Together these used 15 vCPU-hours."]}}